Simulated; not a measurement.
{"series": "RuH2(PF3)4* → RuH(PF3)4* + H* on Ru(0001)", "what_changes": "the layer that covers the face", "about": "These values are gathered from the members' own records, and the series may have further members that aren't given here. A pair of members is compared in the methods that have both. The methods disagree on it if two put it in opposite orders, each by more than any stated margin, and it's otherwise too close to tell if one is within that margin. Signs are counted likewise. A percentage is null where the mean size is within the margin. Agreement between methods doesn't show that they're right.", "quantities": [{"quantity": "the top above the free molecule, in eV", "methods_and_checks": ["Plane-wave PAW DFT. rev-vdW-DF2 made the structures and vibrations, from starts that learned potentials proposed, and r²SCAN+rVV10, optB88-vdW and RPBE are single points on those structures. optB88-vdW is close kin to rev-vdW-DF2, so their agreement shows little. RPBE has no dispersion, so it binds large fragments too weakly, to the slab and to each other. A star marks what is adsorbed. Energies are electronic, with no zero-point energy unless they say so. PET-MAD ran with D3 dispersion. A covered cell keeps its whole layer, and no barrier to getting through that is counted. Against 15 barriers of small molecules on Ru, Rh, Ir and NiAl, derived from measurements (three are those of functionals that match molecular beams, one of them RPBE), the mean absolute error was 0.41 eV (46% of the mean size) in rev-vdW-DF2, 0.50 (55%) in r²SCAN+rVV10, 0.35 (39%) in optB88-vdW and 0.16 (18%) in RPBE. On average rev-vdW-DF2 put the 7 from the gas 0.56 eV (77%) too low, the 5 splittings on the surface 0.29 eV (31%) too low and the 3 recombinations 0.28 eV (22%) too high. In rev-vdW-DF2, 29 differences between them of over 0.2 eV (0.87 on average) were 58% off, and 86% had the right sign. So rev-vdW-DF2 missed our pass mark (0.2 eV and 25%, with differences under 50% off and 85% right in sign). RPBE met it. Trends between faces are barely tested. No measured case had a halogen, a precursor or a large ligand, or was on Mo or a silicide. That check is of clean faces. Among spectators only two values were checked, water's binding among O on Ru and CO's barrier to burning among O on Rh (with 0.44 of a layer, against the measured 0.5), and the mean absolute error was 0.18 eV (20% of the mean size) in rev-vdW-DF2, 0.33 (37%) in r²SCAN+rVV10, 0.18 (21%) in optB88-vdW and 0.27 (30%) in RPBE. These are too few for a pass."], "members": [{"member": "none", "rev-vdW-DF2": -1.95, "r²SCAN+rVV10": -2.75, "optB88-vdW": -1.95, "RPBE": 0.7}, {"member": "PF3*, 3 in the cell, or 1.9 a nm²", "note": "On the lowest proposed path DFT found no saddle, and its start relaxed straight to the products. Its own record lists doubts.", "r²SCAN+rVV10": -3.03, "optB88-vdW": -2.27, "RPBE": 0.66}, {"member": "CO*, 9 in the cell, or 5.7 a nm²", "note": "Its own record lists doubts.", "rev-vdW-DF2": -1.64, "r²SCAN+rVV10": -2.42, "optB88-vdW": -1.63}, {"member": "NH*, 9 in the cell, or 5.7 a nm²", "note": "On the lowest proposed path DFT found no saddle, and its start relaxed straight to the products. Its own record lists doubts.", "r²SCAN+rVV10": -2.77, "optB88-vdW": -2.07, "RPBE": 0.87}, {"member": "O*, 12 in the cell, or 7.5 a nm²", "note": "Its own record lists doubts.", "rev-vdW-DF2": -0.53, "r²SCAN+rVV10": -1.23, "optB88-vdW": -0.61, "RPBE": 2.22}, {"member": "H*, 16 in the cell, or 10.1 a nm²", "note": "On the lowest proposed path DFT found no saddle, and its start relaxed straight to the products. Its own record lists doubts.", "r²SCAN+rVV10": -2.1, "optB88-vdW": -1.46, "RPBE": 1.09}]}]}